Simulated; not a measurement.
{"formula": "NaAgIn2S4", "space_group": "I-4", "property": "orbital make-up of the electronic states", "method": {"name": "r²SCAN+rVV10, with Löwdin's projections of the states", "program": "our DFT code", "known_error": "In our tests on 61 crystals, our DFT code and VASP agreed within 0.05 eV on a centre and 1 point on a share nine times in ten, but another choice of orbitals often changes a share by 10 to 60% of itself, and typically moves a centre by 0.1 eV, or by 0.3 for an early metal's d and 0.7 for a metal's p."}, "notes": ["Our DFT code projects the states on free atoms' orbitals, made orthogonal by Löwdin's method, and our own script averages over energy, so counts and shares are approximate.", "A shell's centre is the mean energy of the middle 80% of its filled states, over all its element's atoms, and its marks are the means around their 10% and 90% points. Its count includes its share of the bonds, so a formally empty shell has one too.", "Energies are from the valence-band top, and states are counted down to −12 eV, or −17 for In 5s, In 5p and S 3p. A shell may have gaps between its marks, so its centre is a mean and needn't be a level. Weight in a distant band can pull a mark far out, and the centre too.", "The shares of the highest filled and the lowest empty state are means over any states that are degenerate with them. Those within 0.3 eV can differ, since a flatter band nearby can outweigh that state.", "These states are calculated without spin–orbit coupling, which would split In 5p.", "The remaining notes are on the crystal's structure and ground state.", "r²SCAN+rVV10 puts Cu's and Ag's filled d levels too high, so such a compound's gap is typically 0.6 to 1.1 eV too narrow, and can close."], "caution": "Some of these results are doubtful; see the notes after them.", "structure": {"cell": {"a": 6.087, "c": 10.891}, "sites": [["Na", "2a", 0, 0, 0], ["Ag", "2c", 0, 0.5, 0.25], ["In", "2b", 0, 0, 0.5], ["In", "2d", 0, 0.5, 0.75], ["S", "8g", 0.2277, 0.2416, 0.6294]], "relaxed_in": "r²SCAN+rVV10", "starting_structure": "a calculated one from the Open Quantum Materials Database"}, "values": {"filled_shells": {"Ag 4d": {"electrons_per_atom": 9.9, "centre_eV": -2.51, "lower_mark_eV": -3.6, "upper_mark_eV": -0.7}, "In 5s": {"electrons_per_atom": 0.9, "centre_eV": -6.37, "lower_mark_eV": -12.6, "upper_mark_eV": -3.7}, "In 5p": {"electrons_per_atom": 1.5, "centre_eV": null, "lower_mark_eV": null, "upper_mark_eV": -1.6}, "S 3p": {"electrons_per_atom": 4.8, "centre_eV": -2.26, "lower_mark_eV": -4.7, "upper_mark_eV": -0.5}}, "shares_within_0.3_eV_of_the_valence_band_top_percent": {"S 3p": 67, "Ag 4d": 27, "In 5p": 2, "the rest": 4}, "shares_within_0.3_eV_of_the_conduction_band_bottom_percent": {"In 5s": 27, "S 3p": 18, "Ag 4d": 1, "the rest": 54}, "shares_of_the_highest_filled_state_percent": {"S 3p": 75, "Ag 4d": 22, "the rest": 3}, "shares_of_the_lowest_empty_state_percent": {"In 5s": 27, "S 3p": 12, "Ag 4d": 1, "the rest": 60}}, "ground_state": {"method": "r²SCAN+rVV10", "program": "our DFT code", "energy_above_hull_meV_per_atom": 45, "magnetic_order": "none"}, "notes_on_the_results": {"notes": ["Part of In 5p lies far down, among the s bands, which pull its lower mark down to −12.2 eV, and can pull its centre too, which comes out at −5.45 eV, so neither is given as a value.", "The rest of the states lies in shells that aren't named, such as most elements' outer s, or in no orbital, as between the atoms. At the conduction-band bottom it is so large that the named shells are a poor description. Most metals' empty p shells aren't projected on, so their neighbours' counts and shares take in part of that weight."]}, "run_times": {"this_property": ["Our DFT code, r²SCAN+rVV10 single point with density of states (8 atoms, 5×5×5 k-mesh, 11×11×11 k-mesh for the density of states): 49 s on 16 vCPUs (Intel Xeon)."]}}